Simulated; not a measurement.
{"formula": "MgPd6Bi", "space_group": "P4/mmm", "property": "phonon-limited electrical resistivity", "method": {"name": "Harmonic phonons and their coupling to the electrons by linear response in PBEsol, with spin–orbit coupling, and then the Boltzmann equation, whose result our own script scales to the converged plasma energy", "program": "dft", "known_error": "In our tests on 16 heavy metals it gave 0.6 to 1.3 times the measured resistivities, and typically 0.85 times."}, "notes": ["The mesh of phonons stands for a supercell 11 Å wide. The electrons' smearing of 0.4 eV, with which the phonons were calculated, can hide a weak charge-density wave. For the sums over the Fermi surface, the phonons and their coupling were interpolated onto a much denser mesh.", "The resistivity that is given without an axis is the inverse of the conductivity's mean over directions, the mean free path is a mean too, and the plasma energy a root mean square.", "In our tests on 19 superconductors, which were without spin–orbit coupling, λ in PBEsol missed the value inferred from experiment by a factor of 1.4 on average.", "It's in PBEsol since we don't run r²SCAN's linear response with spin–orbit coupling."], "caution": "Some of these results are doubtful; see the notes after them.", "values": {"resistivity_300K_microohm_cm": 25, "resistivity_by_axis_300K_microohm_cm": {"a": 24, "c": 28}, "resistivity_rise_300K_percent_per_K": 0.35, "resistivity_77K_microohm_cm": 5.0, "resistivity_of_8nm_wire_along_best_of_three_axes_300K_microohm_cm": 42, "current_weighted_mean_free_path_300K_nm": 9.4, "drude_lifetime_300K_fs": 16, "electronic_thermal_conductivity_by_wiedemann_franz_300K_W_per_m_K": 29, "plasma_energy_eV": 3.5, "plasma_energy_by_axis_eV": {"a": 3.6, "c": 3.4}, "root_mean_square_fermi_speed_1e6_m_per_s": 0.33, "states_of_both_spins_at_fermi_level_per_eV_per_atom": 0.69, "electron_phonon_coupling_lambda": 0.31, "transport_electron_phonon_coupling": 0.32, "phonon_energy_below_which_half_of_the_transport_coupling_lies_meV": 11, "phonon_energy_below_which_half_of_the_resistivity_at_77K_lies_meV": 10}, "structure": {"cell": {"a": 5.653, "c": 4.05}, "sites": [["Mg", "1a", 0, 0, 0], ["Pd", "2f", 0, 0.5, 0], ["Pd", "4k", 0.2438, 0.2438, 0.5], ["Bi", "1c", 0.5, 0.5, 0]], "relaxed_in": "r²SCAN", "starting_structure": "a calculated one from the Alexandria database"}, "ground_state": {"method": "r²SCAN", "program": "dft", "energy_above_hull_meV_per_atom": 0, "magnetic_order": "none"}, "notes_on_the_results": {"notes": ["The values aren't for the structure given, but for the one to which it relaxes again in PBEsol without spin–orbit coupling, where its volume is 2.2% smaller.", "The density of states is averaged over much less than 0.1 eV, and a mean over that range differs from it.", "In μΩ cm, the resistivity is 1207 times the transport coupling, λ_tr, over the square of the plasma energy in eV, times 0.98 for how fully 300 K excites the phonons, and times 0.84 for the rest: the current favours the states that scatter least, and the bands change within kT of the Fermi level. The rise with temperature and the value at 77 K are by Ziman's formula, which at 77 K lay 10 to 80% above the full Boltzmann equation in our tests.", "The wire is a square one along c, the best of three directions at right angles, whose walls scatter every electron diffusely. Wires in other directions may differ: in our two tests on cubic metals, they gave up to 7% more in NiAl, and about twice as much in ReO₃.", "The mean free path isn't scaled to the converged plasma energy, and its convergence with the mesh for the Fermi surface wasn't checked. With an eighth of the points on the mesh for the Fermi surface, the resistivity comes out within 1%, and the wire's differs by 1%. The density of states on the mesh for the Fermi surface is 7% above the converged one, so λ is probably about as much too high. The figure that is given for the states at the Fermi level is the converged one, and not the mesh's. There were 2 runs, in which the phonons' mesh, the k-points and the Fermi surface's mesh stood for supercells of the following widths. At 11, 34 and 90 Å, the Fermi surface wasn't well resolved, and λ was 0.31. The run at 11, 34 and 135 Å gave this result. The phonons' own mesh wasn't refined. At q = (0.5, 0, 0) and q = (0.5, 0, 0.5) in the reciprocal axes of the cell that is given, where a distortion would double the primitive cell, the phonons are merely interpolated, so an instability there could be missed."]}, "run_times": {"this_property": ["PBEsol single point, 2 runs (8 atoms): 5 s (72 k-points) and 10 s (686 k-points) on 4 vCPUs (Intel Xeon).", "PBEsol relaxation (8 atoms, 300 k-points, 6 steps): 14 s on 4 vCPUs (Intel Xeon).", "PBEsol+SOC DFPT electron–phonon coupling with its ground state, Boltzmann resistivity and Eliashberg equations, 2 runs (8 atoms, 216 k-points, 8-point q-mesh): 74 min (4,096-point fine k- and q-mesh) and 1.8 h (13,824-point fine k- and q-mesh) on 60 vCPUs (Intel Xeon).", "Together these used 181 vCPU-hours."]}}